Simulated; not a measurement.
{"subject": "Diffusion of Ni along the (11-22)[1-100] symmetric tilt boundary of Ru (hcp)", "series": ["Solutes and the host's own atoms diffusing along the (11-22)[1-100] symmetric tilt boundary of Ru (hcp), in which the moving element changes", "Diffusion of Ni along grain boundaries of Ru (hcp), in which the boundary changes", "Diffusion of Ni along the (11-22)[1-100] symmetric tilt boundary of metals, in which the host changes"], "method": "Plane-wave PAW r²SCAN in our DFT code, at a cutoff of 480 eV, with no spin–orbit coupling, zero-point energy, tunnelling or entropy. The periodic cell has 176 sites and one defect, 10.1 Å from its images. Its size is fixed, as are the atoms at its second boundary, 12.7 Å away. The perfect crystal's cell has 96 sites, and meshes that are about as dense. A learned potential proposed the defect's forms and the hops between them, some of several atoms at once, within about 4.5 Å of the boundary. An optimiser of ours then relaxed on r²SCAN's forces the forms that might be lowest, and the forms and saddles of the lowest routes, aiming at 0.03 eV/Å, on 4 k-points and with a Gaussian smearing of 0.25 eV. It passed by those of the host's hops that the potential, corrected by the case's DFT results, put about 0.3 eV or more under their route's top. Hops in which atoms pass from site to site in a ring round the cell were left out. Each relaxed hop was traced from end to end, in steps that move no atom by more than about 1 Å, so a short one may have no points but its ends and its top. No frequencies were calculated. Each energy is a single point on 25 k-points, with a search for lower electronic states, extrapolated from a smearing of 0.15 eV. There the program solves a few k-points and interpolates to the rest, and the search's trials take a coarser mesh. The other methods are such single points on r²SCAN's deciding structures, on 25 k-points, scaled to their own volume of Ru: PBEsol (360 eV, lengths × 0.9954) and RPBE (360 eV, lengths × 1.0116). Lengths, charges and moments are r²SCAN's. A route is a chain of hops that carries Ni on without end, at least partly along the named direction, and its migration barrier is its highest point over that defect's lowest form. A guest and its vacancy or extra atom travel together, within about half the cell's width, so routes on which they part are left out. Each activation energy counts from the lowest state in its own cell, so where the boundary binds the mover it can have a higher one than the crystal and still carry more. An activation energy adds the cost of forming that defect from the lowest state of Ni in the same cell, with the host's atoms taken from or given to the perfect crystal.", "known_errors": "In random cases without a gap, a second search, twice as hard and on another potential, changed the easiest direction's value by 0.03 eV on average (2% of the mean value), and by over 0.1 eV in 4 of 32, and the other direction's by 0.02 eV on average (1% of the mean value), and by over 0.1 eV in 3 of 32. In tests, mostly of metals' grain boundaries, a new search in a cell of about twice the area changed the easiest direction's value by 0.15 eV on average (8% of the mean value), and by over 0.1 eV in 7 of 12, and the other direction's by 0.13 eV on average (6% of the mean value), and by over 0.1 eV in 3 of 11. One ordered boundary or interface at 0 K isn't a real one, which is more disordered and has many routes.", "lab_check": "This sort missed its lab check, of activation energies in metals. Differences between guests in one metal were off by 0.41 eV, or 148% of their measured size. Differences between metals' self-diffusion were off by 0.50 eV, or 54% of their measured size. Most guests' measurements are of the triple product, which includes segregation, and were compared with the route's top over the guest in the perfect crystal. The median of three of our higher-energy boundaries stood for a polycrystal. Each was taken in its easiest direction, though a real polycrystal needs the harder ones too.", "clean_boundary": {"method": "r²SCAN", "crystal": "hcp", "disorientation_deg": 64.8, "energy_J_m2": 0.768, "excess_volume_A": 0.13, "work_of_separation_J_m2": 6.07, "roomiest_hole_radius_A": 2.03, "roomiest_hole_radius_in_the_bulk_A": 1.89, "repeat_in_coincidence_cells": 1, "found_by": "A search of 2,347 trials on interatomic potentials, ranked by the learned PET-MAD, varied the grains' slide, the boundary's number of atoms and its repeat, at the crystal's composition. r²SCAN relaxed the lowest candidates, and this is the lowest of those that ended soundly, or the simplest that ties with it."}, "in_the_perfect_crystal": [{"defect": "Ni on a site", "searched": {"PET-MAD": {"starts": 5, "forms": 1}, "r²SCAN": {"forms": 1}}, "forms": [{"form": "A", "Ni": {"neighbours_A": {"Ru": [2.63, 2.63, 2.63, 2.63, 2.63, 2.63, 2.69, 2.69, 2.69, 2.69, 2.7, 2.7]}, "next_atom_beyond_those_A": 3.78, "Voronoi_volume_A3": 13.3, "from_the_nearest_Ru_site_A": 0.0, "Bader_charge_e": 0.01, "moment_muB": -0.0}, "over_the_lowest_form_eV": {"r²SCAN": 0.0}}], "lowest_form_over_the_lowest_state_of_Ni_here_eV": {"r²SCAN": 0.0, "PBEsol": 0.0, "RPBE": 0.0}}, {"defect": "Ni in place of Ru, with one Ru vacancy", "searched": {"PET-MAD": {"starts": 40, "forms": 11, "paths": 31}, "r²SCAN": {"forms": 9, "paths": 3, "further_tops_looked_at": 2}}, "forms": [{"form": "A", "Ni": {"neighbours_A": {"Ru": [2.62, 2.62, 2.62, 2.63, 2.63, 2.66, 2.66, 2.68, 2.68, 2.69, 2.69]}, "next_atom_beyond_those_A": 3.76, "Voronoi_volume_A3": 14.2, "from_the_nearest_Ru_site_A": 0.01, "Bader_charge_e": 0.01, "moment_muB": 0.0}, "emptiest_Ru_site_before_it_was_emptied": {"neighbours_A": {"Ru": [2.64, 2.64, 2.64, 2.64, 2.64, 2.64, 2.7, 2.7, 2.7, 2.7, 2.7, 2.7]}, "next_atom_beyond_those_A": 3.78, "Voronoi_volume_A3": 13.5}, "nearest_atom_to_that_site_now_A": 2.59, "Ni_to_that_A": 2.65, "over_the_lowest_form_eV": {"r²SCAN": 0.0}}, {"form": "B", "Ni": {"neighbours_A": {"Ru": [2.62, 2.62, 2.62, 2.62, 2.63, 2.63, 2.68, 2.68, 2.69, 2.69, 2.72]}, "next_atom_beyond_those_A": 3.77, "Voronoi_volume_A3": 14.2, "from_the_nearest_Ru_site_A": 0.01, "Bader_charge_e": -0.0, "moment_muB": 0.0}, "emptiest_Ru_site_before_it_was_emptied": {"neighbours_A": {"Ru": [2.64, 2.64, 2.64, 2.64, 2.64, 2.64, 2.7, 2.7, 2.7, 2.7, 2.7, 2.7]}, "next_atom_beyond_those_A": 3.78, "Voronoi_volume_A3": 13.5}, "nearest_atom_to_that_site_now_A": 2.61, "Ni_to_that_A": 2.72, "over_the_lowest_form_eV": {"r²SCAN": 0.0}}, {"form": "C", "Ni": {"neighbours_A": {"Ru": [2.63, 2.63, 2.63, 2.63, 2.63, 2.63, 2.69, 2.69, 2.69, 2.69, 2.7, 2.7]}, "next_atom_beyond_those_A": 3.78, "Voronoi_volume_A3": 13.3, "from_the_nearest_Ru_site_A": 0.0, "Bader_charge_e": 0.02, "moment_muB": 0.0}, "emptiest_Ru_site_before_it_was_emptied": {"neighbours_A": {"Ru": [2.64, 2.64, 2.64, 2.64, 2.64, 2.64, 2.7, 2.7, 2.7, 2.7, 2.7, 2.7]}, "next_atom_beyond_those_A": 3.78, "Voronoi_volume_A3": 13.5}, "nearest_atom_to_that_site_now_A": 2.61, "Ni_to_that_A": 4.69, "over_the_lowest_form_eV": {"r²SCAN": 0.07}}], "lowest_form_over_the_lowest_state_of_Ni_here_eV": {"r²SCAN": 2.73, "PBEsol": 2.95, "RPBE": 2.56}, "main_hops": [{"hop": 1, "between_forms": ["B", "B"], "atoms_that_move_A": [["Ni", 2.73]], "Ni_at_the_top": {"neighbours_A": {"Ru": [2.33, 2.41, 2.41, 2.53, 2.8, 2.8, 2.8, 2.8]}, "next_atom_beyond_those_A": 3.47, "Voronoi_volume_A3": 16.4, "Bader_charge_e": 0.1, "moment_muB": -0.0}, "top_over_its_two_ends_eV": {"r²SCAN": [1.58, 1.58]}, "top_over_the_lowest_form_eV": {"r²SCAN": 1.58}}, {"hop": 2, "between_forms": ["B", "B"], "atoms_that_move_A": [["Ru", 2.66]], "Ru_at_the_top": {"neighbours_A": {"Ni": [2.38], "Ru": [2.45, 2.45, 2.56, 2.76, 2.76, 2.76, 2.77]}, "next_atom_beyond_those_A": 3.42, "Voronoi_volume_A3": 16.6, "Bader_charge_e": 0.07, "moment_muB": 0.35}, "top_over_its_two_ends_eV": {"r²SCAN": [2.06, 2.06]}, "top_over_the_lowest_form_eV": {"r²SCAN": 2.06}}, {"hop": 3, "between_forms": ["A", "B"], "atoms_that_move_A": [["Ru", 2.56]], "Ru_at_the_top": {"neighbours_A": {"Ru": [2.42, 2.46, 2.49], "Ni": [2.44]}, "next_atom_beyond_those_A": 2.86, "Voronoi_volume_A3": 17.2, "Bader_charge_e": 0.09, "moment_muB": 0.92}, "top_over_its_two_ends_eV": {"r²SCAN": [2.08, 2.08]}, "top_over_the_lowest_form_eV": {"r²SCAN": 2.08}}], "lowest_route_in_any_direction": {"hops_in_a_repeat": 5, "repeat_A": 2.7, "highest_hop": 3, "migration_barrier_eV": {"r²SCAN": 2.08, "PBEsol": 2.16, "RPBE": 1.96}}}, {"defect": "Ni as an interstitial, or on a site beside an interstitial Ru atom", "not_calculated": "The learned potential put this defect's forms, and any routes that it found, over 1 eV above another's."}], "at_the_boundary": [{"defect": "Ni on a site", "searched": {"PET-MAD": {"starts": 20, "forms": 4}, "r²SCAN": {"forms": 4}}, "forms": [{"form": "A", "Ni": {"height_A": 1.29, "neighbours_A": {"Ru": [2.5, 2.59, 2.6, 2.6, 2.63, 2.64, 2.64, 2.65, 2.66, 2.75, 2.76]}, "next_atom_beyond_those_A": 3.66, "Voronoi_volume_A3": 13.5, "from_the_nearest_Ru_site_A": 0.04, "Bader_charge_e": 0.01, "moment_muB": 0.0}, "over_the_lowest_form_eV": {"r²SCAN": 0.0}}, {"form": "B", "Ni": {"height_A": 3.52, "neighbours_A": {"Ru": [2.61, 2.61, 2.62, 2.63, 2.64, 2.65, 2.65, 2.67, 2.68, 2.68, 2.7, 2.74]}, "next_atom_beyond_those_A": 3.74, "Voronoi_volume_A3": 13.3, "from_the_nearest_Ru_site_A": 0.02, "Bader_charge_e": 0.01, "moment_muB": 0.0}, "over_the_lowest_form_eV": {"r²SCAN": 0.04}}, {"form": "C", "Ni": {"height_A": 0.0, "neighbours_A": {"Ru": [2.6, 2.66, 2.67, 2.67, 2.69, 2.69, 2.71, 2.72, 2.73, 2.74, 2.74, 2.74]}, "next_atom_beyond_those_A": 3.79, "Voronoi_volume_A3": 14.1, "from_the_nearest_Ru_site_A": 0.03, "Bader_charge_e": 0.02, "moment_muB": -0.0}, "over_the_lowest_form_eV": {"r²SCAN": 0.09}}], "lowest_form_over_the_lowest_state_of_Ni_here_eV": {"r²SCAN": 0.0, "PBEsol": 0.0, "RPBE": 0.0}}, {"defect": "Ni in place of Ru, with one Ru vacancy", "searched": {"PET-MAD": {"starts": 164, "forms": 135, "paths": 393}, "r²SCAN": {"forms": 25, "paths": 10, "further_tops_looked_at": 7}}, "forms": [{"form": "A", "Ni": {"height_A": 3.51, "neighbours_A": {"Ru": [2.6, 2.61, 2.61, 2.63, 2.63, 2.64, 2.65, 2.67, 2.67, 2.68, 2.68, 2.72]}, "next_atom_beyond_those_A": 3.73, "Voronoi_volume_A3": 13.1, "from_the_nearest_Ru_site_A": 0.01, "Bader_charge_e": 0.01, "moment_muB": 0.0}, "emptiest_Ru_site_before_it_was_emptied": {"height_A": 1.25, "neighbours_A": {"Ru": [2.5, 2.61, 2.63, 2.65, 2.65, 2.67, 2.67, 2.67, 2.68, 2.75, 2.76]}, "next_atom_beyond_those_A": 3.64, "Voronoi_volume_A3": 13.8}, "nearest_atom_to_that_site_now_A": 2.36, "Ni_to_that_A": 4.27, "over_the_lowest_form_eV": {"r²SCAN": 0.0}}, {"form": "B", "Ni": {"height_A": 1.28, "neighbours_A": {"Ru": [2.49, 2.56, 2.59, 2.61, 2.63, 2.64, 2.65, 2.66, 2.67, 2.75, 2.75]}, "next_atom_beyond_those_A": 3.64, "Voronoi_volume_A3": 13.5, "from_the_nearest_Ru_site_A": 0.04, "Bader_charge_e": 0.0, "moment_muB": 0.0}, "emptiest_Ru_site_before_it_was_emptied": {"height_A": 1.25, "neighbours_A": {"Ru": [2.5, 2.61, 2.63, 2.65, 2.65, 2.67, 2.67, 2.67, 2.68, 2.75, 2.76]}, "next_atom_beyond_those_A": 3.64, "Voronoi_volume_A3": 13.8}, "nearest_atom_to_that_site_now_A": 2.35, "Ni_to_that_A": 4.64, "over_the_lowest_form_eV": {"r²SCAN": 0.0}}, {"form": "C", "Ni": {"height_A": 1.27, "neighbours_A": {"Ru": [2.49, 2.59, 2.59, 2.61, 2.61, 2.63, 2.64, 2.64, 2.65, 2.73, 2.75]}, "next_atom_beyond_those_A": 3.66, "Voronoi_volume_A3": 13.4, "from_the_nearest_Ru_site_A": 0.03, "Bader_charge_e": -0.01, "moment_muB": -0.0}, "emptiest_Ru_site_before_it_was_emptied": {"height_A": 1.25, "neighbours_A": {"Ru": [2.5, 2.61, 2.63, 2.65, 2.65, 2.67, 2.67, 2.67, 2.68, 2.75, 2.76]}, "next_atom_beyond_those_A": 3.64, "Voronoi_volume_A3": 13.8}, "nearest_atom_to_that_site_now_A": 2.29, "Ni_to_that_A": 3.66, "over_the_lowest_form_eV": {"r²SCAN": 0.02}}, {"form": "D", "Ni": {"height_A": 1.3, "neighbours_A": {"Ru": [2.46, 2.56, 2.6, 2.6, 2.61, 2.63, 2.64, 2.64, 2.66, 2.76, 2.76]}, "next_atom_beyond_those_A": 3.66, "Voronoi_volume_A3": 13.3, "from_the_nearest_Ru_site_A": 0.06, "Bader_charge_e": -0.01, "moment_muB": 0.0}, "emptiest_Ru_site_before_it_was_emptied": {"height_A": 1.25, "neighbours_A": {"Ru": [2.5, 2.61, 2.63, 2.65, 2.65, 2.67, 2.67, 2.67, 2.68, 2.75, 2.76]}, "next_atom_beyond_those_A": 3.64, "Voronoi_volume_A3": 13.8}, "nearest_atom_to_that_site_now_A": 2.38, "Ni_to_that_A": 3.7, "over_the_lowest_form_eV": {"r²SCAN": 0.06}}, {"form": "E", "Ni": {"height_A": 1.28, "neighbours_A": {"Ru": [2.48, 2.56, 2.58, 2.6, 2.63, 2.63, 2.65, 2.67, 2.72, 2.76]}, "next_atom_beyond_those_A": 3.56, "Voronoi_volume_A3": 14.7, "from_the_nearest_Ru_site_A": 0.04, "Bader_charge_e": 0.02, "moment_muB": 0.0}, "emptiest_Ru_site_before_it_was_emptied": {"height_A": 1.25, "neighbours_A": {"Ru": [2.5, 2.61, 2.63, 2.65, 2.65, 2.67, 2.67, 2.67, 2.68, 2.75, 2.76]}, "next_atom_beyond_those_A": 3.64, "Voronoi_volume_A3": 13.8}, "nearest_atom_to_that_site_now_A": 2.36, "Ni_to_that_A": 2.63, "over_the_lowest_form_eV": {"r²SCAN": 0.07}}, {"form": "F", "Ni": {"height_A": 1.21, "neighbours_A": {"Ru": [2.6, 2.61, 2.63, 2.63, 2.63, 2.67, 2.67, 2.68, 2.69, 2.73]}, "next_atom_beyond_those_A": 3.54, "Voronoi_volume_A3": 15.5, "from_the_nearest_Ru_site_A": 0.04, "Bader_charge_e": 0.03, "moment_muB": 0.0}, "emptiest_Ru_site_before_it_was_emptied": {"height_A": 1.25, "neighbours_A": {"Ru": [2.5, 2.61, 2.63, 2.65, 2.65, 2.67, 2.67, 2.67, 2.68, 2.75, 2.76]}, "next_atom_beyond_those_A": 3.64, "Voronoi_volume_A3": 13.8}, "nearest_atom_to_that_site_now_A": 2.46, "Ni_to_that_A": 2.46, "over_the_lowest_form_eV": {"r²SCAN": 0.07}}, {"form": "G", "Ni": {"height_A": 1.28, "neighbours_A": {"Ru": [2.48, 2.58, 2.61, 2.61, 2.62, 2.63, 2.64, 2.66, 2.73, 2.75]}, "next_atom_beyond_those_A": 3.58, "Voronoi_volume_A3": 14.7, "from_the_nearest_Ru_site_A": 0.04, "Bader_charge_e": 0.02, "moment_muB": -0.0}, "emptiest_Ru_site_before_it_was_emptied": {"height_A": 1.25, "neighbours_A": {"Ru": [2.5, 2.61, 2.63, 2.65, 2.65, 2.67, 2.67, 2.67, 2.68, 2.75, 2.76]}, "next_atom_beyond_those_A": 3.64, "Voronoi_volume_A3": 13.8}, "nearest_atom_to_that_site_now_A": 2.36, "Ni_to_that_A": 2.67, "over_the_lowest_form_eV": {"r²SCAN": 0.09}}, {"form": "H", "Ni": {"height_A": 2.33, "neighbours_A": {"Ru": [2.59, 2.63, 2.64, 2.64, 2.65, 2.65, 2.66, 2.69, 2.69, 2.7, 2.7, 2.72]}, "next_atom_beyond_those_A": 3.77, "Voronoi_volume_A3": 13.3, "from_the_nearest_Ru_site_A": 0.01, "Bader_charge_e": -0.0, "moment_muB": 0.0}, "emptiest_Ru_site_before_it_was_emptied": {"height_A": 1.25, "neighbours_A": {"Ru": [2.5, 2.61, 2.63, 2.65, 2.65, 2.67, 2.67, 2.67, 2.68, 2.75, 2.76]}, "next_atom_beyond_those_A": 3.64, "Voronoi_volume_A3": 13.8}, "nearest_atom_to_that_site_now_A": 2.35, "Ni_to_that_A": 3.73, "over_the_lowest_form_eV": {"r²SCAN": 0.26}}, {"form": "I", "Ni": {"height_A": 2.34, "neighbours_A": {"Ru": [2.57, 2.61, 2.64, 2.64, 2.65, 2.66, 2.66, 2.67, 2.68, 2.69, 2.7]}, "next_atom_beyond_those_A": 3.75, "Voronoi_volume_A3": 14.2, "from_the_nearest_Ru_site_A": 0.02, "Bader_charge_e": 0.0, "moment_muB": -0.0}, "emptiest_Ru_site_before_it_was_emptied": {"height_A": 2.32, "neighbours_A": {"Ru": [2.61, 2.65, 2.65, 2.65, 2.66, 2.67, 2.68, 2.69, 2.71, 2.72, 2.73, 2.73]}, "next_atom_beyond_those_A": 3.73, "Voronoi_volume_A3": 13.6}, "nearest_atom_to_that_site_now_A": 2.57, "Ni_to_that_A": 2.66, "over_the_lowest_form_eV": {"r²SCAN": 0.5}}, {"form": "J", "Ni": {"height_A": 2.32, "neighbours_A": {"Ru": [2.58, 2.6, 2.63, 2.64, 2.65, 2.65, 2.66, 2.69, 2.69, 2.7, 2.71]}, "next_atom_beyond_those_A": 3.71, "Voronoi_volume_A3": 14.3, "from_the_nearest_Ru_site_A": 0.0, "Bader_charge_e": 0.0, "moment_muB": -0.0}, "emptiest_Ru_site_before_it_was_emptied": {"height_A": 2.32, "neighbours_A": {"Ru": [2.61, 2.65, 2.65, 2.65, 2.66, 2.67, 2.68, 2.69, 2.71, 2.72, 2.73, 2.73]}, "next_atom_beyond_those_A": 3.73, "Voronoi_volume_A3": 13.6}, "nearest_atom_to_that_site_now_A": 2.52, "Ni_to_that_A": 2.65, "over_the_lowest_form_eV": {"r²SCAN": 0.54}}], "lowest_form_over_the_lowest_state_of_Ni_here_eV": {"r²SCAN": 2.25, "PBEsol": 2.45, "RPBE": 2.11}, "main_hops": [{"hop": 1, "between_forms": ["G", "E"], "atoms_that_move_A": [["Ni", 2.65]], "Ni_at_the_top": {"height_A": 1.02, "neighbours_A": {"Ru": [2.39, 2.46, 2.48, 2.53, 2.62, 2.72, 2.86]}, "next_atom_beyond_those_A": 3.06, "Voronoi_volume_A3": 16.4, "Bader_charge_e": 0.09, "moment_muB": -0.0}, "top_over_its_two_ends_eV": {"r²SCAN": [0.69, 0.71]}, "top_over_the_lowest_form_eV": {"r²SCAN": 0.78}}, {"hop": 2, "between_forms": ["F", "C"], "atoms_that_move_A": [["Ru", 2.52]], "Ru_at_the_top": {"height_A": 1.05, "neighbours_A": {"Ru": [2.45, 2.45, 2.5, 2.54, 2.75, 2.91, 2.99], "Ni": [2.7]}, "next_atom_beyond_those_A": 3.24, "Voronoi_volume_A3": 16.6, "Bader_charge_e": 0.06, "moment_muB": 0.0}, "top_over_its_two_ends_eV": {"r²SCAN": [1.14, 1.19]}, "top_over_the_lowest_form_eV": {"r²SCAN": 1.21}}, {"hop": 3, "between_forms": ["D", "F"], "atoms_that_move_A": [["Ru", 2.52]], "Ru_at_the_top": {"height_A": 1.02, "neighbours_A": {"Ru": [2.44, 2.49, 2.51, 2.56, 2.69, 2.88], "Ni": [2.65]}, "next_atom_beyond_those_A": 3.08, "Voronoi_volume_A3": 16.7, "Bader_charge_e": 0.06, "moment_muB": -0.0}, "top_over_its_two_ends_eV": {"r²SCAN": [1.21, 1.2]}, "top_over_the_lowest_form_eV": {"r²SCAN": 1.26}}, {"hop": 4, "between_forms": ["I", "J"], "atoms_that_move_A": [["Ni", 2.66]], "Ni_at_the_top": {"height_A": 2.3, "neighbours_A": {"Ru": [2.42, 2.42, 2.43, 2.44]}, "next_atom_beyond_those_A": 2.85, "Voronoi_volume_A3": 17.0, "Bader_charge_e": 0.17, "moment_muB": 0.77}, "top_over_its_two_ends_eV": {"r²SCAN": [1.52, 1.48]}, "top_over_the_lowest_form_eV": {"r²SCAN": 2.02}}, {"hop": 5, "between_forms": ["J", "H"], "atoms_that_move_A": [["Ru", 2.63]], "Ru_at_the_top": {"height_A": 1.82, "neighbours_A": {"Ru": [2.4, 2.43, 2.48, 2.57, 2.74, 2.89, 2.89, 3.08], "Ni": [2.78]}, "next_atom_beyond_those_A": 3.39, "Voronoi_volume_A3": 16.5, "Bader_charge_e": 0.05, "moment_muB": 0.0}, "top_over_its_two_ends_eV": {"r²SCAN": [1.52, 1.81]}, "top_over_the_lowest_form_eV": {"r²SCAN": 2.07}}], "lowest_route_along_[1-100]": {"hops_in_a_repeat": 14, "repeat_A": {"[1-100]": 4.68, "[11-2-3]": 5.05}, "highest_hop": 5, "migration_barrier_eV": {"r²SCAN": 2.07, "PBEsol": 2.17, "RPBE": 1.9}}, "lowest_route_along_[11-2-3]": {"hops_in_a_repeat": 10, "repeat_A": {"[1-100]": 0.0, "[11-2-3]": 5.05}, "highest_hop": 3, "migration_barrier_eV": {"r²SCAN": 1.26, "PBEsol": 1.3, "RPBE": 1.15}}}, {"defect": "Ni as an interstitial, or on a site beside an interstitial Ru atom", "not_calculated": "The learned potential put this defect's forms, and any routes that it found, over 1 eV above another's."}], "result": {"in the perfect crystal": {"carried_in_r²SCAN_by": "Ni in place of Ru, with one Ru vacancy", "activation_energy_eV": {"r²SCAN": 4.82, "PBEsol": 5.11, "RPBE": 4.52}}, "along [1-100]": {"carried_in_r²SCAN_by": "Ni in place of Ru, with one Ru vacancy", "activation_energy_eV": {"r²SCAN": 4.32, "PBEsol": 4.61, "RPBE": 4.01}}, "along [11-2-3]": {"carried_in_r²SCAN_by": "Ni in place of Ru, with one Ru vacancy", "activation_energy_eV": {"r²SCAN": 3.51, "PBEsol": 3.75, "RPBE": 3.26}}, "segregation_energy_eV_negative_if_bound": {"r²SCAN": -0.17, "PBEsol": -0.18, "RPBE": -0.16}, "easiest_top_over_the_lowest_state_in_the_perfect_crystal_eV": {"r²SCAN": 3.34, "PBEsol": 3.57, "RPBE": 3.1}, "easiest_direction_less_the_perfect_crystal_eV": {"r²SCAN": -1.3, "PBEsol": -1.36, "RPBE": -1.25}, "agreement": "The methods agree on the sign. In r²SCAN, PBEsol and RPBE the activation energy is lower along the boundary. They span 0.11 eV, or 8% of the largest.", "with_the_segregation_energy_counted": {"about": "That difference plus the segregation energy is the change in the activation energy of the flux of Ni, while it's dilute and in equilibrium with the perfect crystal. A strongly bound one soon fills its sites, and then gains less.", "easiest_direction_less_the_perfect_crystal_eV": {"r²SCAN": -1.47, "PBEsol": -1.54, "RPBE": -1.41}, "agreement": "The methods agree on the sign. In r²SCAN, PBEsol and RPBE that flux has a lower activation energy along the boundary. They span 0.13 eV, or 8% of the largest."}, "second_code": "On the same structures and the relaxations' k-points, r²SCAN gives the easiest route a migration barrier of 1.27 eV in our DFT code and 1.26 eV in VASP, 0% apart.", "log10_rates": {"about": "The common logarithm of (kT/h) exp(−E/kT), per second, with that activation energy as E. The prefactor is assumed, and entropies and correlation are left out, so it may be off by a few powers of ten.", "at_100_C": {"easiest direction": {"r²SCAN": -34.5, "PBEsol": -37.8, "RPBE": -31.1, "spread": 6.7}, "perfect crystal": {"r²SCAN": -52.2, "PBEsol": -56.1, "RPBE": -48.2, "spread": 7.9}}, "at_400_C": {"easiest direction": {"r²SCAN": -13.1, "PBEsol": -14.9, "RPBE": -11.3, "spread": 3.6}, "perfect crystal": {"r²SCAN": -22.9, "PBEsol": -25.1, "RPBE": -20.7, "spread": 4.4}}}}, "structures": {"of": "Ni in place of Ru, with one Ru vacancy, at the boundary, relaxed in r²SCAN", "cell_A": [[9.3673, 5.0477, 0.0], [0.0, 10.0955, 0.0], [0.0, 0.0, 25.3809]], "boundary_at_z_A": 12.69, "symbols": "Ru Ru Ru Ru Ru Ru Ru Ru Ru Ru Ru Ru Ru Ru Ru Ru Ru Ru Ru Ru Ru Ru Ru Ru Ru Ru Ru Ru Ru Ru Ru Ru Ru Ru Ru Ru Ru Ru Ru Ru Ru Ru Ru Ru Ru Ru Ru Ru Ru Ru Ru Ru Ru Ru Ru Ru Ru Ru Ru Ru Ru Ru Ru Ru Ru Ru Ru Ru Ru Ru Ru Ru Ru Ru Ru Ru Ru Ru Ru Ru Ru Ru Ru Ru Ru Ru Ru Ru Ru Ru Ru Ru Ru Ru Ru Ru Ru Ru Ru Ru Ru Ru Ru Ru Ru Ru Ru Ru Ru Ru Ru Ru Ru Ru Ru Ru Ru Ru Ru Ru Ru Ru Ru Ru Ru Ru Ru Ru Ru Ru Ru Ru Ru Ru Ru Ru Ru Ru Ru Ru Ru Ru Ru Ru Ru Ru Ru Ru Ru Ru Ru Ru Ru Ru Ru Ru Ru Ru Ru Ru Ru Ru Ru Ru Ru Ru Ru Ru Ru Ru Ru Ru Ru Ru Ni", "lowest_form_A": [[0.76, 2.33, 0.0], [1.58, 4.86, 0.0], [3.11, 3.06, 1.25], [3.92, 0.54, 1.25], [3.11, 3.06, 24.13], [3.92, 0.54, 24.13], [0.76, 7.38, 0.0], [1.58, 9.9, 0.0], [3.11, 8.11, 1.25], [3.92, 5.59, 1.25], [3.11, 8.11, 24.13], [3.92, 5.59, 24.13], [5.45, 7.38, 0.0], [6.26, 9.9, 0.0], [7.79, 8.11, 1.25], [8.6, 5.59, 1.25], [7.79, 8.11, 24.13], [8.6, 5.59, 24.13], [5.45, 12.43, 0.0], [6.26, 14.95, 0.0], [7.79, 13.16, 1.25], [8.6, 10.64, 1.25], [7.79, 13.16, 24.13], [8.6, 10.64, 24.13], [1.58, 1.25, 2.33], [0.76, 3.77, 2.33], [3.91, 1.97, 3.51], [3.12, 4.49, 3.52], [1.56, 2.69, 4.63], [0.78, 0.17, 4.65], [3.9, 3.43, 5.79], [3.12, 0.91, 5.79], [0.78, 1.62, 6.94], [1.55, 4.15, 6.93], [3.11, 2.35, 8.08], [3.91, 4.86, 8.08], [1.52, 0.56, 9.27], [3.92, 1.26, 10.37], [3.08, 3.78, 10.37], [1.54, 1.96, 11.39], [0.77, 4.49, 11.42], [3.93, 2.72, 12.7], [3.09, 0.19, 12.69], [1.58, 1.98, 13.9], [0.77, 4.51, 13.91], [3.11, 3.8, 15.0], [3.93, 1.28, 15.0], [0.78, 3.07, 16.17], [1.56, 0.54, 16.14], [3.12, 2.34, 17.29], [3.91, 4.88, 17.3], [0.79, 1.62, 18.45], [1.56, 4.14, 18.46], [3.91, 3.43, 19.58], [3.12, 0.9, 19.58], [1.56, 2.69, 20.75], [0.78, 0.17, 20.75], [3.91, 1.97, 21.87], [3.12, 4.5, 21.87], [0.76, 3.77, 23.05], [1.58, 1.25, 23.05], [1.58, 6.3, 2.33], [0.76, 8.82, 2.33], [3.9, 7.02, 3.51], [3.12, 9.55, 3.51], [1.56, 7.74, 4.64], [0.78, 5.22, 4.64], [3.91, 8.47, 5.79], [3.12, 5.95, 5.79], [0.78, 6.67, 6.94], [1.57, 9.19, 6.91], [3.12, 7.4, 8.07], [3.9, 9.92, 8.06], [0.77, 8.14, 9.19], [1.56, 5.6, 9.18], [3.91, 6.31, 10.36], [3.11, 8.83, 10.36], [1.53, 7.08, 11.48], [3.93, 7.77, 12.68], [3.11, 5.25, 12.68], [1.59, 7.03, 13.93], [0.8, 9.55, 13.8], [3.13, 8.84, 15.0], [3.93, 6.32, 15.01], [0.78, 8.14, 16.15], [1.57, 5.6, 16.18], [3.13, 7.4, 17.3], [3.91, 9.92, 17.3], [0.78, 6.67, 18.46], [1.56, 9.19, 18.45], [3.91, 8.48, 19.59], [3.12, 5.95, 19.58], [1.56, 7.74, 20.75], [0.78, 5.22, 20.75], [3.91, 7.02, 21.87], [3.12, 9.54, 21.87], [0.76, 8.82, 23.05], [1.58, 6.3, 23.05], [6.26, 6.3, 2.33], [5.44, 8.82, 2.33], [8.59, 7.02, 3.51], [7.8, 9.54, 3.52], [6.25, 7.74, 4.63], [5.46, 5.22, 4.63], [8.59, 8.47, 5.8], [7.8, 5.95, 5.79], [5.48, 6.66, 6.92], [6.24, 9.19, 6.92], [7.82, 7.4, 8.09], [8.6, 9.93, 8.07], [5.43, 8.12, 9.2], [6.24, 5.6, 9.19], [8.68, 6.31, 10.38], [7.8, 8.83, 10.36], [6.25, 7.02, 11.44], [5.48, 9.55, 11.44], [8.61, 7.76, 12.67], [7.79, 5.23, 12.68], [6.26, 7.03, 13.92], [5.46, 9.56, 13.92], [7.8, 8.83, 15.0], [8.62, 6.3, 14.98], [5.46, 8.12, 16.18], [6.26, 5.6, 16.18], [7.82, 7.4, 17.3], [8.59, 9.93, 17.3], [5.47, 6.67, 18.46], [6.25, 9.19, 18.46], [8.59, 8.47, 19.59], [7.81, 5.95, 19.58], [6.25, 7.74, 20.75], [5.47, 5.22, 20.75], [8.59, 7.02, 21.87], [7.8, 9.54, 21.87], [5.45, 8.82, 23.05], [6.26, 6.3, 23.05], [6.26, 11.34, 2.33], [5.45, 13.87, 2.33], [8.59, 12.06, 3.51], [7.8, 14.59, 3.51], [6.24, 12.79, 4.63], [5.47, 10.26, 4.63], [8.59, 13.53, 5.79], [7.8, 11.0, 5.79], [5.44, 11.72, 6.93], [6.25, 14.24, 6.91], [7.8, 12.45, 8.06], [8.58, 14.96, 8.08], [5.49, 13.17, 9.21], [6.25, 10.64, 9.19], [8.61, 11.37, 10.37], [7.8, 13.9, 10.36], [6.26, 12.08, 11.44], [5.42, 14.6, 11.43], [8.62, 12.83, 12.67], [7.8, 10.29, 12.69], [6.27, 12.08, 13.92], [5.46, 14.61, 13.93], [7.79, 13.89, 15.0], [8.61, 11.36, 15.01], [5.47, 13.17, 16.18], [6.26, 10.64, 16.18], [7.82, 12.45, 17.3], [8.59, 14.98, 17.3], [5.47, 11.71, 18.46], [6.25, 14.24, 18.46], [8.59, 13.53, 19.59], [7.81, 11.0, 19.58], [6.25, 12.79, 20.75], [5.47, 10.26, 20.75], [8.59, 12.07, 21.87], [7.8, 14.59, 21.87], [5.45, 13.87, 23.05], [6.26, 11.34, 23.05], [0.78, 3.08, 9.18]], "top_of_the_easiest_route_A": [[0.76, 2.33, 0.0], [1.58, 4.86, 0.0], [3.11, 3.06, 1.25], [3.92, 0.54, 1.25], [3.11, 3.06, 24.13], [3.92, 0.54, 24.13], [0.76, 7.38, 0.0], [1.58, 9.9, 0.0], [3.11, 8.11, 1.25], [3.92, 5.59, 1.25], [3.11, 8.11, 24.13], [3.92, 5.59, 24.13], [5.45, 7.38, 0.0], [6.26, 9.9, 0.0], [7.79, 8.11, 1.25], [8.6, 5.59, 1.25], [7.79, 8.11, 24.13], [8.6, 5.59, 24.13], [5.45, 12.43, 0.0], [6.26, 14.95, 0.0], [7.79, 13.16, 1.25], [8.6, 10.64, 1.25], [7.79, 13.16, 24.13], [8.6, 10.64, 24.13], [1.58, 1.25, 2.33], [0.76, 3.77, 2.33], [3.9, 1.97, 3.51], [3.11, 4.5, 3.51], [1.55, 2.69, 4.64], [0.77, 0.17, 4.63], [3.89, 3.43, 5.79], [3.11, 0.91, 5.79], [0.76, 1.62, 6.92], [1.54, 4.14, 6.92], [3.1, 2.36, 8.08], [3.88, 4.88, 8.08], [0.77, 3.09, 9.24], [1.55, 0.57, 9.2], [3.87, 1.28, 10.38], [3.07, 3.81, 10.38], [0.72, 4.49, 11.47], [3.85, 2.7, 12.73], [3.07, 0.21, 12.72], [1.26, 3.5, 13.71], [3.23, 3.82, 15.11], [3.93, 1.26, 15.04], [0.8, 3.08, 16.19], [1.59, 0.55, 16.19], [3.15, 2.34, 17.31], [3.94, 4.88, 17.34], [0.8, 1.62, 18.46], [1.58, 4.14, 18.47], [3.92, 3.43, 19.6], [3.14, 0.91, 19.6], [1.57, 2.69, 20.75], [0.8, 0.17, 20.75], [3.92, 1.97, 21.88], [3.13, 4.5, 21.87], [0.77, 3.78, 23.05], [1.58, 1.25, 23.05], [1.58, 6.3, 2.33], [0.76, 8.82, 2.33], [3.9, 7.02, 3.51], [3.11, 9.54, 3.51], [1.55, 7.74, 4.63], [0.77, 5.22, 4.63], [3.89, 8.48, 5.79], [3.1, 5.95, 5.79], [0.76, 6.67, 6.92], [1.54, 9.2, 6.94], [3.1, 7.41, 8.08], [3.88, 9.93, 8.07], [0.75, 8.12, 9.2], [1.54, 5.6, 9.21], [3.89, 6.31, 10.38], [3.08, 8.84, 10.37], [1.54, 7.04, 11.44], [0.78, 9.58, 11.47], [3.91, 7.76, 12.69], [3.09, 5.2, 12.71], [1.58, 7.02, 13.95], [0.84, 9.57, 13.91], [3.1, 8.83, 15.0], [3.93, 6.33, 15.02], [0.79, 8.11, 16.18], [1.57, 5.57, 16.11], [3.14, 7.39, 17.3], [3.93, 9.91, 17.31], [0.81, 6.66, 18.45], [1.58, 9.2, 18.43], [3.92, 8.47, 19.59], [3.14, 5.95, 19.59], [1.57, 7.74, 20.75], [0.79, 5.21, 20.75], [3.92, 7.02, 21.87], [3.13, 9.54, 21.87], [0.77, 8.82, 23.05], [1.58, 6.3, 23.05], [6.26, 6.3, 2.33], [5.44, 8.82, 2.33], [8.58, 7.02, 3.51], [7.79, 9.54, 3.51], [6.23, 7.74, 4.63], [5.45, 5.22, 4.63], [8.57, 8.48, 5.79], [7.79, 5.95, 5.79], [5.45, 6.66, 6.92], [6.23, 9.19, 6.92], [7.79, 7.4, 8.07], [8.57, 9.92, 8.08], [5.43, 8.12, 9.19], [6.24, 5.6, 9.2], [8.57, 6.31, 10.37], [7.74, 8.85, 10.36], [6.22, 7.03, 11.44], [5.43, 9.56, 11.44], [8.55, 7.72, 12.62], [7.78, 5.23, 12.68], [6.28, 7.04, 13.92], [5.45, 9.56, 13.93], [7.84, 8.85, 14.99], [8.64, 6.31, 14.99], [5.51, 8.12, 16.17], [6.3, 5.61, 16.17], [7.84, 7.4, 17.31], [8.61, 9.91, 17.29], [5.49, 6.67, 18.46], [6.27, 9.19, 18.46], [8.6, 8.48, 19.59], [7.82, 5.95, 19.59], [6.26, 7.74, 20.75], [5.48, 5.22, 20.75], [8.6, 7.02, 21.87], [7.81, 9.54, 21.87], [5.45, 8.82, 23.05], [6.27, 6.3, 23.05], [6.26, 11.34, 2.33], [5.44, 13.87, 2.33], [8.58, 12.07, 3.51], [7.8, 14.59, 3.51], [6.24, 12.79, 4.63], [5.45, 10.27, 4.63], [8.57, 13.53, 5.79], [7.79, 11.0, 5.79], [5.44, 11.72, 6.92], [6.23, 14.24, 6.92], [7.78, 12.44, 8.07], [8.56, 14.97, 8.07], [5.43, 13.17, 9.2], [6.21, 10.65, 9.2], [8.58, 11.37, 10.38], [7.77, 13.89, 10.37], [6.23, 12.08, 11.45], [5.42, 14.6, 11.46], [8.6, 12.81, 12.7], [7.77, 10.28, 12.67], [6.25, 12.09, 13.93], [5.47, 14.61, 13.93], [7.81, 13.87, 15.02], [8.63, 11.37, 14.99], [5.49, 13.17, 16.2], [6.25, 10.64, 16.17], [7.83, 12.44, 17.3], [8.61, 14.98, 17.31], [5.48, 11.71, 18.47], [6.27, 14.24, 18.47], [8.61, 13.51, 19.58], [7.82, 11.0, 19.58], [6.26, 12.78, 20.75], [5.48, 10.26, 20.75], [8.6, 12.07, 21.87], [7.81, 14.59, 21.87], [5.45, 13.87, 23.05], [6.27, 11.34, 23.05], [1.52, 2.0, 11.54]]}, "run_times": ["search for forms and paths on the learned potential PET-MAD, 13 runs (95 to 176 atoms): 2 to 3,339 s each on 8 vCPUs (AMD EPYC, Intel Xeon).", "search for forms and paths on the learned potential PET-MAD, 2 runs (175 to 177 atoms): 1,231 to 7,220 s each on 16 vCPUs (AMD EPYC, Intel Xeon).", "force constants on the learned potential PET-MAD, from which DFT's optimiser starts, 19 runs (175 to 176 atoms): 50 to 173 s each on 8 vCPUs (AMD EPYC, Intel Xeon).", "r²SCAN relaxations of forms, paths and saddles in our DFT code, 20 runs (175 to 176 atoms): 23 to 137 s each on one H100.", "r²SCAN single point, with a search for lower electronic states, in our DFT code, 26 runs (95 to 176 atoms): 26 to 62 s each on one H100.", "PBEsol stresses of the perfect crystal, for its lattice, in our DFT code (2 atoms): 13 s on 16 vCPUs (AMD EPYC).", "PBEsol single point, with a search for lower electronic states, in our DFT code, 13 runs (95 to 176 atoms): 17 to 32 s each on one H100.", "RPBE stresses of the perfect crystal, for its lattice, in our DFT code (2 atoms): 13 s on 16 vCPUs (AMD EPYC).", "RPBE single point, with a search for lower electronic states, in our DFT code, 14 runs (95 to 176 atoms): 17 to 35 s each on one H100.", "PBEsol single point, with a search for lower electronic states, in our DFT code (176 atoms): 31 s on one H200.", "r²SCAN relaxations of forms, paths and saddles in our DFT code, 12 runs (95 to 96 atoms): 422 to 2,016 s each on 8 vCPUs (AMD EPYC, AMD EPYC 9755, Intel Xeon, Intel Xeon 6975P-C).", "r²SCAN single point, with a search for lower electronic states, in our DFT code (96 atoms): 1,131 s on 8 vCPUs (AMD EPYC 9755).", "PBEsol single point, with a search for lower electronic states, in our DFT code (96 atoms): 238 s on 8 vCPUs (AMD EPYC).", "RPBE single point, with a search for lower electronic states, in our DFT code (96 atoms): 251 s on 8 vCPUs (AMD EPYC)."]}